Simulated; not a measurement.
{"formula": "NaIO4", "space_group": "I4_1/a", "property": "refractive index and optical absorption", "method": {"name": "r²SCAN by independent particles, moved to HSE06's gap, without excitons, local fields, phonons or spin–orbit coupling", "program": "dft", "known_error": "In our tests on 54 crystals with direct gaps over 1.2 eV, it missed the refractive index measured below the gap by 3% on average, while Abbe numbers were about a quarter too high, and absorption near the edge was often only half the measured."}, "notes": ["If p, d or f levels of I form a band edge, spin–orbit coupling mixes them, which can shrink the spread between polarisations.", "The onsets share the error of HSE06's gap. In our tests on 150 semiconductors to which it gave 1 to 4 eV, HSE06 missed the measured gap by 0.3 eV on average, and was up to about 1 eV too narrow in ionic ones.", "The remaining notes are on the crystal's structure and ground state.", "The gap in r²SCAN is typically 20 to 30% too narrow, by our tests."], "values": {"refractive_index_at_long_wavelengths": 1.81, "electronic_permittivity": 3.28, "refractive_index_at_589_nm": 1.85, "refractive_index_at_589_nm_by_polarisation": {"across c": 1.86, "along c": 1.84}, "birefringence_at_long_wavelengths": 0.028, "birefringence_at_589_nm": 0.028, "abbe_number": 26, "onset_of_direct_absorption_at_1_per_μm_eV": 3.96, "onset_above_band_gap_eV": 0.05, "onset_of_direct_absorption_at_10_per_μm_eV": 4.57, "direct_absorption_at_589_nm_per_μm": 0, "efficiency_of_an_ideal_solar_cell_0.5_μm_thick_by_direct_absorption_percent": 0.0}, "measured": ["The measured refractive index is 1.743, for light polarised along c, on a powder (Swanson et al., NBS Circular 539, 1957).", "The measured refractive index is 1.705, for light polarised in the basal plane, on a powder (Swanson et al., NBS Circular 539, 1957).", "An index that is measured with visible or near-infrared light lies above its long-wavelength limit, and the more so the nearer the light is to the gap.", "Measured: refractive index 1.743 (H0_4, tetragonal, at 589 nm, along c).", "Measured: refractive index 1.705 (H0_4, tetragonal, at 589 nm, in the basal plane)."], "structure": {"origin_choice": 2, "cell": {"a": 5.32, "c": 11.828}, "sites": [["Na", "4a", 0, 0.25, 0.125], ["I", "4b", 0, 0.25, 0.625], ["O", "16f", 0.1519, 0.0138, 0.7066]], "relaxed_in": "r²SCAN", "starting_structure": "a measured one from the Crystallography Open Database"}, "ground_state": {"method": "r²SCAN", "program": "dft", "energy_above_hull_meV_per_atom": 111, "magnetic_order": "none"}, "notes_on_the_results": {"notes": ["Every transition is moved up by 1.26 eV, which makes the least direct gap 3.94 eV, as in HSE06. The band gap in HSE06 is 3.91 eV, and without phonons nothing is absorbed between the two.", "The transition across r²SCAN's least direct gap, at Γ, is allowed: its Kane energy 2|p|²/m is 1.16 eV, as a mean over polarisations (1.7 across c and 0.00 along c). That is summed over the 2 transitions within about 0.03 eV of the lowest.", "Some polarisation reaches 1 per μm at 3.95 eV, and at 4.15 eV all of them do, a spread of 0.20 eV. By axis, it is first reached at 3.95 eV across c and 4.15 eV along c.", "Up to 11 eV, the mean ε₂, smoothed, has peaks of 2.8 at 5.2 eV and 6.0 at 9.8 eV."]}, "run_times": {"this_property": ["HSE06 single point with band energies (12 atoms, 75 k-points, bands at 5 k-points): 26 s on 16 vCPUs (AMD EPYC).", "r²SCAN single point with independent-particle optics, 2 runs (12 atoms, 128 k-points): 11 s (1 k-point for the optics, 20 empty bands) and 1.8 min (37 empty bands) on 4 vCPUs (AMD EPYC).", "Together these used 15 vCPU-minutes."]}}